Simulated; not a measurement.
{"formula": "CoSb2F8", "space_group": "C2/m", "property": "dielectric response", "method": {"name": "r²SCAN+U+rVV10 (U = 2.3 eV on Co) finite displacements for the vibrations and the Born charges, by forces and Berry phases, and HSE06 perturbation theory for the electronic permittivity, at 0 K, in its magnetic order", "program": "dft", "known_error": "In our tests of this method on magnetic insulators in which HSE06 gave a value, most of them with a U, the electronic permittivity was typically 5% from the measured one (12 crystals, whose mean errors reached 10%), and the static one typically 7% (15, many measured at room temperature, whose mean errors reached 21%), but no tested crystal was made of layers or chains."}, "notes": ["The indices and the reflectance, at normal incidence, hold well below the gap and above the vibrations, and the polarisability is by Clausius and Mossotti's relation. A single permittivity is a mean over directions, and the single index and the reflectance follow from the mean electronic permittivity. The principal indices are listed lowest first, and the birefringence is their spread.", "Tensors have x along a and y in the plane of a and b, and a Born tensor is that of the atom at its site's listed position, with a row for each direction of the field. An element's sites are numbered in the structure's order.", "The listed frequencies are harmonic, at Γ and transverse, with each degenerate set given once, and a negative one is imaginary. Stability away from Γ wasn't calculated.", "The values leave out spin–orbit coupling.", "The remaining notes are on the crystal's structure and ground state.", "In our tests on five chlorides and bromides, the gap in r²SCAN with a U was up to 1.5 eV too narrow. We have tested no fluoride, whose gap may be several eV too narrow.", "r²SCAN+U+rVV10 can choose the wrong magnetic order, or give one to a crystal that really has none."], "caution": "Some of these results are doubtful; see the notes after them.", "values": {"static_permittivity": null, "electronic_permittivity": 2.41, "ionic_permittivity": null, "refractive_index": 1.55, "principal_refractive_indices": [1.521, 1.526, 1.608], "birefringence": 0.088, "reflectance_below_the_gap": 0.047, "electronic_polarisability_Å3_per_formula_unit": 13.9, "static_permittivity_tensor": null, "electronic_permittivity_tensor": [[2.36, 0, 0.09], [0, 2.31, 0], [0.09, 0, 2.55]], "born_charges_e": [{"site": "Co", "mean": 2.3, "tensor": [[2.92, 0, 0.1], [0, 1.23, 0], [0.04, 0, 2.75]]}, {"site": "Sb", "mean": 3.48, "tensor": [[3.28, 0, 0.56], [0, 2.9, 0], [0.55, 0, 4.27]]}, {"site": "F1", "mean": -1.23, "tensor": [[-1.16, 0, -0.83], [0, -0.32, 0], [-1.02, 0, -2.22]]}, {"site": "F2", "mean": -1.41, "tensor": [[-0.7, 0, -0.42], [0, -1.47, 0], [-0.15, 0, -2.05]]}, {"site": "F3", "mean": -1.0, "tensor": [[-1.44, 0.12, 0.32], [0.35, -0.86, -0.2], [0.3, -0.13, -0.69]]}], "infrared_active_frequencies_cm-1": [-17, 82, 132, 142, 183, 212, 251, 257, 285, 287, 332, 392, 476, 484, 555], "permittivity_that_each_adds": null, "other_optical_frequencies_cm-1": [-65, 87, 108, 113, 130, 154, 206, 210, 240, 299, 313, 373, 463, 481, 587], "highest_polar_longitudinal_frequency_cm-1": 606}, "structure": {"cell": {"a": 14.966, "b": 5.107, "c": 4.907, "beta": 102.97}, "sites": [["Co", "2a", 0, 0, 0], ["Sb", "4i", 0.1806, 0, 0.7456], ["F", "4i", 0.0762, 0, 0.3829], ["F", "4i", 0.2449, 0, 0.169], ["F", "8j", 0.0957, 0.242, 0.8735]], "relaxed_in": "r²SCAN+U+rVV10 (U = 2.3 eV on Co)", "starting_structure": "a calculated one from the Alexandria database"}, "ground_state": {"method": "r²SCAN+U+rVV10", "program": "dft", "energy_above_hull_meV_per_atom": 108, "magnetic_order": "ferromagnetic", "kind_of_order_is_decided_in_this_method": false}, "notes_on_the_results": {"notes": ["Those differ slightly, which adds to the error of any difference between the runs, and can by itself fail a check.", "Perturbation theory here doesn't take r²SCAN with spin, so the electronic permittivity is HSE06's, on the same structure. The field's k-mesh was a little too coarse. So HSE06's response is corrected by half of the change that PBEsol+U shows from that mesh to a converged one, since HSE06's electronic permittivity changed by about that share in our tests. Uncorrected, the mean electronic permittivity is 2.40.", "The static permittivity is too unsure to count as a result. A vibration at Γ is imaginary, at 65i cm⁻¹, so in r²SCAN+U+rVV10 the crystal would distort, unless zero-point motion or heat holds it. The ions' response holds only at a minimum. Moving the atoms along the vibration at 65i cm⁻¹ would lower the space group to P-1. From the electrons and the real vibrations alone, the static permittivity would be 7.00 along b, and from 4.81 to 7.67 in the plane of a and c, with a mean of 6.49. That leaves out a polar vibration that came out imaginary or at zero, so a real crystal's value may be far higher for a field along that vibration's dipole.", "The lowest optical vibration's kinetic energy is 69% F and 31% Sb, and the highest one's 87% F and 13% Sb.", "By site, the lowest vibration's kinetic energy is 50% F2, 31% Sb and 12% F3.", "The structure's symmetry forbids piezoelectricity.", "For comparison, the crystal was relaxed again and calculated wholly in PBEsol, with a U of 3.32 eV on Co, without dispersion forces. Its volume there is 3.5% larger. Its gap on the k-mesh is then 3.11 eV. That gives a mean electronic permittivity of 2.61 and no firm static one, with the lowest vibration at 83i cm⁻¹. That relaxation, and any run in PBEsol with phonons or Berry phases, count in this record's times, but not in its values.", "The remaining notes are on the crystal's structure and ground state.", "The magnetic order is undecided, since the lowest states are too close to rank with confidence.", "The gap depends on the order: in r²SCAN+U+rVV10 and on the same k-points, another state, with opposed spins and no net moment, has a gap that is 0.15 eV wider."]}, "run_times": {"this_property": ["r²SCAN+U+rVV10 finite-difference Γ-point phonons with their ground state (11 atoms, 60 k-points, spin-polarised): 3.2 min on 16 vCPUs (Intel Xeon).", "r²SCAN+U+rVV10 single point with Berry-phase polarisation, 21 runs (11 atoms, 5×5×5 k-mesh, spin-polarised): 4 to 51 s each on 16 vCPUs, summing to 7.7 min.", "HSE06 single point (11 atoms, 15 k-points, spin-polarised): 41 s on 16 vCPUs (Intel Xeon).", "HSE06 DFPT permittivity and Born charges with their ground state (11 atoms, 15 k-points, spin-polarised): 7.0 min on 16 vCPUs (Intel Xeon).", "PBEsol+U single point, 7 runs (11 atoms, spin-polarised): from 8 s (24 k-points, light settings) to 32 s (224 k-points) on 4 vCPUs (Intel Xeon), summing to 95 s.", "PBEsol+U search for the lowest filling of the orbitals, 3 runs (11 atoms, 15 k-points, spin-polarised, light settings): 7 to 55 s each on 4 vCPUs (Intel Xeon), summing to 70 s.", "PBEsol+U single point with band energies, 7 runs (11 atoms, spin-polarised): from 8 s (224 k-points, bands at 51 k-points) to 42 s (224 k-points, bands at 17 k-points) on 16 vCPUs, summing to 1.8 min.", "PBEsol+U DFPT permittivity and Born charges with their ground state (11 atoms, 15 k-points, spin-polarised): 91 s on 4 vCPUs (Intel Xeon).", "PBEsol+U DFPT permittivity and Born charges with their ground state (11 atoms, 60 k-points, further k-points of its own for the field's response, spin-polarised): 2.9 min on 16 vCPUs (Intel Xeon).", "PBEsol+U relaxation, 2 runs (11 atoms, spin-polarised): 12 s (192 k-points, 2 steps) and 13 s (60 k-points, 10 steps) on 16 vCPUs (AMD EPYC).", "PBEsol+U DFPT Γ-point phonons, permittivity and Born charges with their ground state (11 atoms, 60 k-points, 72-point k-mesh for the field's response in a reduced basis, 192-point k-mesh for the sum of the electric susceptibility, spin-polarised): 2.2 min on 16 vCPUs (AMD EPYC).", "Together these used 7.2 vCPU-hours."]}}